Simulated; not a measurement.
{"formula": "K3Ac2BiSe6", "space_group": "C2/m", "property": "effective masses", "method": {"name": "r²SCAN+rVV10 without spin–orbit coupling or phonons, as the bare bands' conductivity masses, averaged over each edge's carriers at 300 K", "program": "The DFT code and BoltzTraP2 26.3.1"}, "notes": ["A carrier's mass is the harmonic mean over directions.", "The distance to the next band is the least at one k-point, among the states within 0.1 eV of the edge.", "Spin–orbit coupling on its heavy atoms can change the masses markedly.", "Coordinates of k are in the reciprocal axes of the conventional cell.", "The remaining notes are on the crystal's structure and ground state.", "Without spin–orbit coupling, the gap in r²SCAN+rVV10 of a compound of Pb, Bi or Po can be far wider than the real one, as it is in PbTe and Bi₂Te₃.", "With spin–orbit coupling a gap in r²SCAN+rVV10 is usually too narrow, so it needn't be nearer the real one than the gap without."], "caution": "Some of these results are doubtful; see the notes after them.", "values": {"electron_mass_mₑ": 1.1, "electron_masses_by_direction_mₑ": {"at 10° from the normal to the ab plane": 0.76, "at 10° from a": 1.4, "along b": 1.5}, "electron_density_of_states_mass_mₑ": 2.8, "effective_density_of_conduction_states_at_300_K_per_cm3": 1.2e+20, "conduction_bottom_at": "zone-boundary point k = (0.5, 0.5, −0.5)", "distance_to_the_next_conduction_band_eV": 0.02, "hole_mass_mₑ": 3.3, "hole_masses_by_direction_mₑ": {"at 4° from a": 2.2, "along b": 2.5, "at 4° from the normal to the ab plane": 19}, "hole_density_of_states_mass_mₑ": 8.3, "effective_density_of_valence_states_at_300_K_per_cm3": 6e+20, "valence_top_at": "near k = (0.22, 0, 0)", "distance_to_the_next_valence_band_eV": 0.01}, "structure": {"cell": {"a": 7.715, "b": 13.362, "c": 8.024, "beta": 108.72}, "sites": [["K", "2a", 0, 0, 0], ["K", "4g", 0, 0.3337, 0], ["Bi", "2d", 0, 0.5, 0.5], ["Ac", "4h", 0, 0.1667, 0.5], ["Se", "4i", 0.2518, 0, 0.7196], ["Se", "8j", 0.2344, 0.3392, 0.7206]], "relaxed_in": "r²SCAN+rVV10", "starting_structure": "a calculated one from the Alexandria database"}, "ground_state": {"method": "r²SCAN+rVV10", "program": "dft", "energy_above_hull_meV_per_atom": 6, "magnetic_order": "none"}, "notes_on_the_results": {"on_the_method": {"known_error": "We have no test on bands as narrow as its holes', whose masses depend strongly on the functional, and whose real carriers often hop as small polarons."}}, "run_times": {"this_property": ["r²SCAN+rVV10 single point with band energies, 6 runs (12 atoms, 3×3×3 k-mesh): from 11 s (bands at 46 k-points) to 92 s (bands at 320 k-points) on 16 vCPUs, summing to 5.6 min.", "r²SCAN+rVV10 single point with band energies (12 atoms, 3×3×3 k-mesh, bands at 2 k-points): 55 s on 4 vCPUs (Intel Xeon).", "BoltzTraP2, band interpolation and Boltzmann transport (12 atoms, 11 bands, 604 irreducible k-points): 28 s on 4 vCPUs (AMD EPYC).", "Together these used 96 vCPU-minutes."]}}